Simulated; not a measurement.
{"formula": "SrCu2O3", "space_group": "Cmmm", "property": "lattice thermal conductivity", "of": {"temperature_K": 300}, "method": {"name": "the phonons' Boltzmann equation with three-phonon, four-phonon and isotope scattering but none by spins, and wave-like tunnelling between branches, on forces from r²SCAN", "program": "The DFT code, phono3py 4.13 and FourPhonon 1.3, with our own scripts for the force constants", "known_error": "In our test of r²SCAN near 300 K on 44 crystals that are bonded in three dimensions, it lay typically 13% above single crystals' measured values and 50% above polycrystals', and one in ten was off by a factor of 2. None of those was a metal or a magnet, or held hydrogen."}, "notes": ["The conductivity is a mean over directions, for the perfect lattice as it is at 0 K, whether or not that survives to this temperature.", "The force constants were fitted to the forces in 76 randomly displaced supercells, with Born charges found by perturbation theory with PBEsol+U, on the crystal as relaxed in that, with a U of 7 eV on Cu.", "The strongest bonds set the cubic forces' share, which says little of a loosely held atom.", "The carriers' medians are weighted by the heat that each mode carries, and that of the free path needn't be the product of the other two. These medians follow whichever modes still carry the heat, so more scattering can raise them.", "The carriers' speed along a direction is only its part that way, and the figures that name no direction are of the mean.", "Branches are counted from the lowest at each wavevector.", "The phonons' mesh has 1,950 wavevectors, and a listed mode's share of the heat is that of all its equivalent wavevectors together. The modes nearest Γ also stand for the longer waves that the mesh misses, so their shares, and those of the lowest frequencies, depend on the mesh.", "Tunnelling between branches is in the conductivity, and is left out of the shares of the heat and of the medians.", "The grains' walls are taken to scatter every phonon. The values by axis within one grain have the bulk crystal's tunnelling.", "An element's sites are numbered in the order in which the structure lists them.", "The heat capacity and the diffusivity too are the vibrations' alone.", "Wavevectors q are in the reciprocal axes of the conventional cell. After ≡ comes the shortest equivalent one.", "The remaining notes are on the crystal's structure and ground state.", "The measured crystal that matches it was made under high pressure, and may be only metastable at normal pressure.", "r²SCAN can choose the wrong magnetic order, or give one to a crystal that really has none."], "caution": "The crystal's structure or ground state is in some doubt; see the notes after the results.", "values": {"conductivity_W_per_m_K": 8.2, "conductivity_by_axis_W_per_m_K": {"a": 12, "b": 8.3, "c": 4.3}, "isotopically_pure_conductivity_W_per_m_K": 8.2, "conductivity_in_100_nm_grains_W_per_m_K": 5.7, "conductivity_by_axis_within_one_100_nm_grain_W_per_m_K": {"a": 8.8, "b": 5.3, "c": 3.1}, "frequency_below_which_heat_is_carried_in_100_nm_grains_cm-1": {"50%": 103, "90%": 273}, "percent_of_heat_by_the_lowest_three_branches_in_100_nm_grains": 58, "lattice_thermal_diffusivity_mm2_per_s": 3.1, "isochoric_heat_capacity_MJ_per_m3_K": 2.62, "heat_carriers": {"median_free_path_nm": 20, "median_speed_km_per_s": 3.3, "median_lifetime_ps": 6.3, "percent_of_heat_capacity_that_carries_half_the_heat": 1.5}, "heat_carriers_along_the_best_direction": {"median_speed_km_per_s": 2.9, "median_lifetime_ps": 4.6, "percent_of_heat_capacity_that_carries_half_the_heat": 1.7}, "heat_carriers_along_the_worst_direction": {"median_speed_km_per_s": 2.0, "median_lifetime_ps": 7.2, "percent_of_heat_capacity_that_carries_half_the_heat": 0.69}, "frequency_below_which_heat_is_carried_cm-1": {"50%": 75, "90%": 244}, "percent_of_heat_by_frequency_cm-1": {"0 to 50": 30, "50 to 100": 32, "100 to 150": 13, "150 to 200": 8, "200 to 250": 7, "250 to 300": 5, "over 300": 5}, "percent_of_heat_by_branch": {"1": 19, "2": 29, "3": 22, "4": 4, "5": 2, "6": 3, "7 to 18": 20}, "modes_that_carry_the_most_heat": [{"branch": 2, "at": "q = (0, 1/5, 0)", "equivalent_wavevectors": 2, "frequency_cm-1": 26, "speed_km_per_s": 4.4, "lifetime_ps": 230, "percent_of_heat": 5.0}, {"branch": 2, "at": "q = (1/13, 0, 0)", "equivalent_wavevectors": 2, "frequency_cm-1": 29, "speed_km_per_s": 4.3, "lifetime_ps": 170, "percent_of_heat": 4.4}, {"branch": 2, "at": "q = (1/13, 0, 1/15)", "equivalent_wavevectors": 4, "frequency_cm-1": 31, "speed_km_per_s": 4.0, "lifetime_ps": 72, "percent_of_heat": 2.6}, {"branch": 3, "at": "q = (1/13, 1/5, 1/15)", "equivalent_wavevectors": 8, "frequency_cm-1": 68, "speed_km_per_s": 7.0, "lifetime_ps": 13, "percent_of_heat": 2.4}, {"branch": 3, "at": "q = (1/13, 1/5, 0)", "equivalent_wavevectors": 4, "frequency_cm-1": 66, "speed_km_per_s": 7.3, "lifetime_ps": 19, "percent_of_heat": 2.1}, {"branch": 3, "at": "q = (0, 1/5, 1/15)", "equivalent_wavevectors": 4, "frequency_cm-1": 46, "speed_km_per_s": 6.5, "lifetime_ps": 18, "percent_of_heat": 1.7}, {"branch": 2, "at": "q = (0, 1/5, 1/15)", "equivalent_wavevectors": 4, "frequency_cm-1": 30, "speed_km_per_s": 3.9, "lifetime_ps": 46, "percent_of_heat": 1.5}, {"branch": 3, "at": "q = (0, 1/5, 0)", "equivalent_wavevectors": 2, "frequency_cm-1": 43, "speed_km_per_s": 7.3, "lifetime_ps": 24, "percent_of_heat": 1.4}], "heat_capacity_weighted_anharmonic_linewidth_percent_of_frequency": 2.4, "cubic_forces_at_classical_thermal_displacements_percent_of_harmonic": 20, "four_phonon_percent_of_heat_carrying_phonons_scattering": 7, "tunnelling_percent_of_conductivity": 4}, "structure": {"cell": {"a": 3.92, "b": 11.526, "c": 3.504}, "sites": [["Sr", "2a", 0, 0, 0], ["Cu", "4j", 0, 0.3347, 0.5], ["O", "2c", 0.5, 0, 0.5], ["O", "4j", 0, 0.1703, 0.5]], "relaxed_in": "r²SCAN", "starting_structure": "a measured one from the Crystallography Open Database"}, "ground_state": {"method": "r²SCAN", "program": "dft", "energy_above_hull_meV_per_atom": 8, "magnetic_order": "antiferromagnetic"}, "notes_on_the_results": {"notes": ["The forces are those of the antiferromagnetic state that was calculated, at 0 K. Its spins then have less symmetry than the crystal, so the fit averages the force constants over their domains, and misses the harmonic forces by 2.3%. Heat that the spins carry is left out, and so is their scattering of phonons. That scattering would lower the lattice's part, above all where the spins are disordered. In our test at 300 K, MnF₂, MnO and MnTe, and NiO and Fe₂O₃ with a U, came out at 0.7 to 1.4 times their measured conductivities, but Cr₂O₃ at 3.4 times.", "The conductivity would be 8% higher without four-phonon scattering, and 1% lower in the relaxation-time approximation.", "Our own correction for the longest sound waves, which phono3py's mesh samples poorly, gives 11% of the conductivity.", "Tunnelling isn't calculated again for the mean values without four-phonon scattering, with one isotope of each element and in grains, but is held at 0.29 W/(m K).", "By the fitted force constants, the lowest optical mode at Γ is 125 cm⁻¹, moving the atoms mostly along c, with 39% of its kinetic energy on Sr, 38% on O (21% on O1 and 17% on O2) and 23% on Cu; and the lowest mode of the waves that double the cell, at the zone-boundary point q = (1, 0, 0) ≡ (0, 1, 0), is 33 cm⁻¹, moving the atoms mostly along c, with 44% of its kinetic energy on Sr, 34% on Cu and 22% on O (16% on O1). Under 40 cm⁻¹ the fit can be off by tens of cm⁻¹, and can hide a weak instability.", "A separate calculation of its harmonic spectrum, by frozen waves, found no imaginary mode at its own wavevectors.", "The remaining notes are on the crystal's structure and ground state.", "Without a U, the gap in r²SCAN of a compound with moments on an open d shell can be several times too narrow."]}, "run_times": {"this_property": ["Drawing of randomly displaced supercells: 1 s on 4 vCPUs (AMD EPYC).", "r²SCAN single point, 80 runs (spin-polarised): from 15 s (48 atoms, 12 k-points) to 62 s (60 atoms, 3×3×3 k-mesh) on 16 vCPUs (AMD EPYC), summing to 36 min.", "PBEsol+U single point, 5 runs (12 atoms, spin-polarised): from 4 s (45 k-points, light settings) to 12 s (245 k-points) on 4 vCPUs (AMD EPYC), summing to 35 s.", "PBEsol+U search for the lowest filling of the orbitals, 2 runs (12 atoms, 18 k-points, spin-polarised, light settings): 4 to 5 s each on 4 vCPUs (AMD EPYC).", "PBEsol+U relaxation (12 atoms, 60 k-points, spin-polarised, 7 steps): 14 s on 4 vCPUs (AMD EPYC).", "PBEsol+U single point with band energies, 4 runs (12 atoms, 245 k-points, spin-polarised): from 9 s (bands at 30 k-points) to 12 s (bands at 72 k-points) on 16 vCPUs (AMD EPYC), summing to 41 s.", "PBEsol+U DFPT permittivity and Born charges with their ground state (12 atoms, 100 k-points, 384-point k-mesh for the field's response in a reduced basis, spin-polarised): 2.1 min on 16 vCPUs (AMD EPYC).", "phono3py and FourPhonon, phonon Boltzmann transport with three-phonon scattering and randomly sampled four-phonon processes, after a fit of force constants to given forces (6 atoms, 1,950 three-phonon q-points): 3.8 min on 16 vCPUs (AMD EPYC).", "Together these used 11 vCPU-hours."]}}